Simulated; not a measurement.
{"film": "amorphous CaMgSi₂O₆", "gas": "H₂", "method": "Plane-wave PAW DFT in VASP 6.6.1, at Γ, in fixed periodic cells with one neutral molecule or atom of the gas. The learned potential PET-MAD-S 1.6, with D3, proposed the sites and paths, and chose the optimiser's steps. Any structure here was then relaxed on r²SCAN+rVV10's own forces, with a cutoff of 400 eV and VASP's standard PAW datasets for most non-metals. Those settings also gave the vibrations, and leave multiple bonds such as N₂'s about 1% too long. Energies are single points at those structures, with more accurate datasets and a cutoff of 600 eV, in r²SCAN+rVV10, rev-vdW-DF2, PBE0-D3(BJ) and r²SCAN. The last lacks long-range dispersion, and any of them may prefer another site or path than the first's. Spin is assumed to be absent. Energies have no zero-point or thermal term, unless they say so.", "cells": "The film is modelled by 6 periodic cells, with no surface, which were chosen from 8 for a low energy, a wide gap and few dangling bonds. First the learned potential PET-MAD-S 1.6 quenched them from the melt at a median of about 70 K/ps, with springs to keep hot anions from pairing. r²SCAN, in an earlier build of our DFT code, then aged each by keeping whichever of over 100 local disturbances lowered it, and r²SCAN+rVV10 relaxed it to zero stress. This case tried 5 of them, with their atoms relaxed again in VASP.", "check_against_measurements": "This case has no verdict of its own. r²SCAN+rVV10's medians, with zero-point energy, were compared with measurements by marks that were set beforehand. Plain, melt-quenched amorphous SiO₂ passes, against silica glass. For He, Ne, H₂, O₂, Ar and N₂ the barriers to diffusion are off by 0.11 eV (14%) on average, and the permeabilities, at 200 to 1,000 °C, by a factor of 5. With Kr too, the permeabilities' activation energies are off by 0.16 eV (19%). Ar's barriers are too high, and O₂'s and N₂'s too low. SiO₂ of ordinary density that was built by bond switching is too open: its permeabilities are about 30 times too high, and their activation energies just miss their mark of 25%. A looser set of four barriers to diffusion, whose real films may differ from these cells, is off by 44%, and misses its mark of 35%. He's in amorphous ZrSiO₄ is within 1%, and water's is too low by under 10% in SiO₂ and by about a quarter in porous SiCOH, but H₂'s in hydrogenated carbon is six times too high. Against membranes that probably have pores or defects, with no mark, the activation energies of He and H₂ in SiC:H are six to eight times too high, and in the most methylated SiCOH, He's is about 20% too high and CO₂'s a third of the measured one. So a deposited film may pass a gas far more easily than these cells do.", "known_errors": "These are of the barrier to permeation in r²SCAN+rVV10, with percentages of the values' mean size. A case's cells scatter by 0.42 eV (37%) on average, as a standard deviation, so a median of five is itself rough. In cells of 22 films, nearly all of light elements, eight k-points or single points in a second code (our DFT code) each moved it by under 0.01 eV (under 1%) on average. Relaxing at the final settings moved it by 0.02 eV (1%), mostly through one cell that fell by a fifth. In the learned potential, eight copies of the cell with one molecule lowered it by 0.04 eV (3%) on average, and by up to 0.12 eV, in the 20 that converged. A harder search from another seed gave the same value, to 0.03 eV, in 24 of 28 cells, a lower one in two, a higher one in one, and no path in one. ", "film_alone": {"atoms_in_a_cell": {"Ca": 11, "Mg": 11, "O": 66, "Si": 22}, "density_g_per_cm3": 2.78, "median_gap_at_Γ_eV": {"r²SCAN+rVV10": 4.52, "rev-vdW-DF2": 3.96, "PBE0-D3(BJ)": 6.47, "r²SCAN": 4.63}}, "definitions": "A cell's path is the lowest that was found on which the gas can go on without end, in any one direction, through the periodic film. A window is a narrow place between two voids, and a top is a maximum of the energy along a path. The barrier to permeation is the highest top's energy minus the free gas's, and is negative where the whole path lies below that. The barrier to diffusion is that top's energy minus the cell's lowest site's, for a gas that has come to equilibrium among the sites. The gas has to stay whole, with no new covalent bond, though it may bind to a metal's ion, and H₂O, NH₃, HF and H₂ to any cation. Nothing here includes pinholes, cracks, grain boundaries, pores wider than a cell or transport after a reaction, any of which can carry far more in a real film. The potential searched the windows, dropping any hop in which the gas reacts, and it alone shows that a path joins up. DFT converged those of its tops that could be the highest, and their rivals, and then relaxed to both sides of the highest. A ring is a loop of the film's bonds at that top. The gas is followed in straight lines from the top to the minima on both sides, and may cross the smallest ring well before or after the top, which counts only if that ring is still whole. A larger ring is also named if one was found around the gas at the top. A top's lowest vibration is taken for the one along the path, and is left out. The gas's vibrations are harmonic, with the film held. One whose force constant is negative or under 0.05 eV/Å² is listed as soft, and is raised to that wherever it's used. The film's strain energy is that of its atoms as they stand, with the gas taken away, minus the relaxed film's. Two of the film's atoms count as bonded up to 0.33 Å beyond their covalent radii's sum, but not a metal to a metal, Si or Ge, nor two cations that only share an edge. A bond is listed as broken or made only if their distance also changes by more than 0.5 Å.", "cells_with_a_value": 5, "doubts": ["Some of these results are doubtful; see the notes after them."], "median_barrier_to_permeation_eV": {"r²SCAN+rVV10": 0.95, "rev-vdW-DF2": 1.05, "PBE0-D3(BJ)": 0.84, "r²SCAN": 1.04}, "methods_with_dispersion_agree_on_that": {"on_the_sign": true, "spread_eV": 0.21, "as_a_percent_of_r²SCAN+rVV10's": 22}, "median_barrier_to_diffusion_eV": {"r²SCAN+rVV10": 0.97, "rev-vdW-DF2": 1.09, "PBE0-D3(BJ)": 0.95, "r²SCAN": 0.95}, "r²SCAN+rVV10's_medians_with_the_gas's_zero-point_energy_eV": {"permeation": 1.13, "diffusion": 1.06}, "rough_permeability": {"about": "By transition-state theory at each cell's highest top alone: (kT/h) × (q_top/q_gas) × exp(−E/kT) × L²/(3V) ÷ RT. E is the barrier to permeation with no zero-point energy, L the path's repeat and V the cell's volume. q_top is the partition function of the gas's vibrations there, less the lowest, and q_gas the free ideal gas's in a unit volume, both from the bottoms of their wells. Every method takes r²SCAN+rVV10's vibrations. For a dilute gas, the flux through a film is this times the difference in pressure, divided by the thickness. It leaves out other paths and tops, tunnelling, the film's own motion and any change in the film on heating. It's therefore uncertain by a power of ten at best, and by many where the barrier is high, the film is cold or the cells differ.", "median_log10_of_mol_per_m_s_Pa": {"25 °C": {"r²SCAN+rVV10": -31.9, "rev-vdW-DF2": -33.7, "PBE0-D3(BJ)": -30.1, "r²SCAN": -33.4}, "200 °C": {"r²SCAN+rVV10": -25.2, "rev-vdW-DF2": -26.3, "PBE0-D3(BJ)": -24.1, "r²SCAN": -26.1}, "400 °C": {"r²SCAN+rVV10": -21.8, "rev-vdW-DF2": -22.6, "PBE0-D3(BJ)": -21.0, "r²SCAN": -22.5}, "900 °C": {"r²SCAN+rVV10": -18.3, "rev-vdW-DF2": -18.8, "PBE0-D3(BJ)": -17.9, "r²SCAN": -18.7}}, "r²SCAN+rVV10's_in_each_cell": {"25 °C": [-33.0, -39.7, -29.4, -27.8, -31.9], "200 °C": [-25.9, -30.1, -23.6, -22.3, -25.2], "400 °C": [-22.3, -25.3, -20.7, -19.4, -21.8], "900 °C": [-18.7, -20.4, -17.6, -16.5, -18.3]}}, "by_cell": {"cell 1": {"search": "The potential tried 73 windows and relaxed 57 hops among 39 sites, in 43,793 force calls. The path repeats after 11.0 Å. DFT was run at 2 of its 8 tops, and at 7 of rival paths. It found a dip beside the highest, and so searched on beyond that.", "highest_top": {"energy_above_the_free_gas_eV": {"r²SCAN+rVV10": 0.98, "rev-vdW-DF2": 1.17, "PBE0-D3(BJ)": 0.9, "r²SCAN": 1.07}, "r²SCAN+rVV10": {"it_is": "a converged saddle", "zero-point_energy_above_the_free_gas's_eV": 0.22, "gas's_wavenumbers_per_cm": [660, 840, 1010, 1060, 4340], "gas's_bonds_Å": [0.744], "nearest_contacts_Å": "H···Mg 1.98, H···O 2.08, H···O 2.10, H···O 2.16, H···O 2.17, H···O 2.33", "gas's_Bader_charge": -0.03, "from_its_centre_to_the_untouched_film's_nearest_atom_Å": 1.88, "film's_largest_move_Å": "O 0.72", "film's_strain_energy_eV": 0.29, "film's_bonds_changed": {"broken": {"Ca–O": 1, "Mg–O": 1}}, "gas's_atoms_from_its_centre_Å": "H -0.22 0.04 0.30; H 0.22 -0.04 -0.30", "film's_atoms_within_4_Å_of_that_centre": "Mg -0.36 -1.93 -0.20; O 0.12 1.73 1.47; O -2.12 -0.90 -0.11; O 2.20 0.82 -0.11; O 1.46 -1.64 -0.87; Si 1.59 1.08 1.43; O -1.69 1.69 -0.45; Si -2.25 0.39 -1.19; O 1.61 -0.36 2.16; Si -0.71 2.63 0.42; Si 2.61 -0.55 -0.94; O -1.35 0.01 -2.49; O -1.96 0.17 2.37; Si -2.79 -0.76 1.44; O -0.35 -2.87 1.54; O 0.35 3.22 -0.70; O -0.64 -3.10 -1.63; O 2.81 -0.02 -2.46; O 2.57 2.24 1.89"}}, "barrier_to_diffusion_eV": {"r²SCAN+rVV10": 0.97, "rev-vdW-DF2": 1.09, "PBE0-D3(BJ)": 0.95, "r²SCAN": 0.95}, "the_step_across_that_top_in_r²SCAN+rVV10": {"gas's_move_Å": 4.0, "film's_largest_move_Å": 0.6, "smallest_ring_found_that_the_gas_passes_through": "MgSi₄O₅", "top_above_the_minima_on_its_two_sides,_at_the_relaxations'_settings_eV": [0.92, 0.04]}}, "cell 2": {"search": "The potential tried 74 windows and relaxed 77 hops among 49 sites, in 58,225 force calls. The path repeats after 11.0 Å. DFT was run at 2 of its 7 tops, and at 3 of rival paths.", "highest_top": {"energy_above_the_free_gas_eV": {"r²SCAN+rVV10": 1.38, "rev-vdW-DF2": 1.45, "PBE0-D3(BJ)": 1.28, "r²SCAN": 1.48}, "r²SCAN+rVV10": {"it_is": "a converged saddle", "zero-point_energy_above_the_free_gas's_eV": 0.21, "gas's_wavenumbers_per_cm": [520, 760, 1090, 1170, 4320], "gas's_bonds_Å": [0.743], "nearest_contacts_Å": "H···O 1.81, H···Mg 1.91, H···O 1.98, H···O 2.07, H···O 2.20, H···Si 2.46", "gas's_Bader_charge": -0.04, "from_its_centre_to_the_untouched_film's_nearest_atom_Å": 1.73, "film's_largest_move_Å": "O 0.43", "film's_strain_energy_eV": 0.47, "film's_bonds_changed": "none", "gas's_atoms_from_its_centre_Å": "H -0.09 -0.15 -0.33; H 0.09 0.15 0.33", "film's_atoms_within_4_Å_of_that_centre": "Mg -1.23 1.38 -0.41; O -1.33 -0.27 -1.64; O 1.32 -0.83 1.54; O 1.92 -0.35 -1.19; O -0.78 1.60 1.52; Si 2.43 -0.59 0.41; Mg 0.33 0.38 2.78; Si -2.09 -1.67 -1.33; O -1.56 -2.55 -0.09; O -0.73 2.81 -1.54; O -3.16 1.21 0.00; Si 2.50 0.68 -2.38; O 3.41 0.67 0.70; Ca -0.25 -2.88 2.06; Ca 1.96 -2.71 -1.62; Ca -0.59 0.11 -3.72; O 3.24 -1.97 0.21; O 1.40 1.11 -3.42; Si -1.08 3.03 2.22"}}, "barrier_to_diffusion_eV": {"r²SCAN+rVV10": 1.38, "rev-vdW-DF2": 1.38, "PBE0-D3(BJ)": 1.25, "r²SCAN": 1.35}, "the_step_across_that_top_in_r²SCAN+rVV10": {"gas's_move_Å": 4.1, "film's_largest_move_Å": 0.2, "smallest_ring_found_that_the_gas_passes_through": "CaMg₂SiO₄", "larger_ring_found_around_the_gas_at_the_top": "CaMg₂Si₂O₅", "top_above_the_minima_on_its_two_sides,_at_the_relaxations'_settings_eV": [0.98, 1.31]}}, "cell 3": {"search": "The potential tried 71 windows and relaxed 27 hops among 39 sites, in 21,755 force calls. The path repeats after 11.0 Å. DFT was run at 1 of its 6 tops, and at 1 of rival paths.", "highest_top": {"energy_above_the_free_gas_eV": {"r²SCAN+rVV10": 0.79, "rev-vdW-DF2": 0.83, "PBE0-D3(BJ)": 0.75, "r²SCAN": 0.9}, "r²SCAN+rVV10": {"it_is": "a converged saddle", "zero-point_energy_above_the_free_gas's_eV": 0.19, "gas's_wavenumbers_per_cm": [510, 630, 940, 1100, 4300], "gas's_bonds_Å": [0.746], "nearest_contacts_Å": "H···O 2.01, H···O 2.03, H···O 2.16, H···O 2.17, H···Ca 2.18, H···Si 2.61", "gas's_Bader_charge": -0.01, "from_its_centre_to_the_untouched_film's_nearest_atom_Å": 1.93, "film's_largest_move_Å": "O 0.29", "film's_strain_energy_eV": 0.25, "film's_bonds_changed": "none", "gas's_atoms_from_its_centre_Å": "H 0.29 -0.21 -0.10; H -0.29 0.21 0.10", "film's_atoms_within_4_Å_of_that_centre": "Ca -0.89 -0.71 -1.86; O 0.60 -2.09 -0.80; O -2.01 1.09 -0.45; O 0.01 1.16 2.03; O 2.24 0.61 0.40; Si 1.57 0.82 1.93; Mg 1.55 -2.19 1.56; Ca -1.14 2.76 0.87; O -0.28 -2.43 2.18; O 1.84 -0.55 2.74; Si -3.38 0.29 -0.58; Si 3.41 -0.45 -0.04; O -3.16 -1.16 -1.29; Si 0.23 -3.61 -0.60; Ca -0.50 -0.47 3.65; O 3.16 -1.94 0.48; O 0.19 -0.51 -3.81; O 3.49 -0.17 -1.66; O 1.50 1.69 -3.16; O -1.29 -3.75 0.08"}}, "barrier_to_diffusion_eV": {"r²SCAN+rVV10": 0.84, "rev-vdW-DF2": 0.82, "PBE0-D3(BJ)": 0.81, "r²SCAN": 0.83}, "the_step_across_that_top_in_r²SCAN+rVV10": {"gas's_move_Å": 5.0, "film's_largest_move_Å": 0.2, "smallest_ring_found_that_the_gas_passes_through": "Ca₃Si₂O₅", "larger_ring_found_around_the_gas_at_the_top": "Ca₄MgSiO₆", "top_above_the_minima_on_its_two_sides,_at_the_relaxations'_settings_eV": [0.73, 0.79]}}, "cell 4": {"search": "The potential tried 74 windows and relaxed 50 hops among 41 sites, in 39,657 force calls. The path repeats after 15.5 Å. DFT was run at 4 of its 11 tops, and at 11 of rival paths.", "highest_top": {"energy_above_the_free_gas_eV": {"r²SCAN+rVV10": 0.78, "rev-vdW-DF2": 0.85, "PBE0-D3(BJ)": 0.72, "r²SCAN": 0.89}, "r²SCAN+rVV10": {"it_is": "a converged saddle", "zero-point_energy_above_the_free_gas's_eV": 0.13, "gas's_wavenumbers_per_cm": [220, 430, 580, 890, 4430], "gas's_bonds_Å": [0.738], "nearest_contacts_Å": "H···O 2.16, H···O 2.18, H···O 2.18, H···O 2.30, H···Si 2.48, H···Mg 2.49", "gas's_Bader_charge": -0.03, "from_its_centre_to_the_untouched_film's_nearest_atom_Å": 2.01, "film's_largest_move_Å": "O 0.32", "film's_strain_energy_eV": 0.24, "film's_bonds_changed": "none", "gas's_atoms_from_its_centre_Å": "H 0.29 -0.06 -0.21; H -0.29 0.06 0.21", "film's_atoms_within_4_Å_of_that_centre": "O 1.08 -1.99 0.34; O -0.01 1.88 -1.42; O -1.22 -1.38 1.56; O -1.45 1.70 1.05; Si -0.52 2.52 0.00; Si -0.31 -2.55 0.96; Mg 1.88 1.32 -1.56; O 2.20 -0.64 -1.76; Si 2.39 -1.67 -0.54; O -2.07 -1.35 -1.74; Mg -1.37 0.53 2.73; Mg -0.86 0.75 -2.91; O 2.84 1.37 0.09; O 0.84 2.94 0.95; Si 2.32 2.19 1.33; Mg -3.13 -0.98 1.13; O 1.83 1.31 2.66; O -1.02 -3.36 -0.30; O -2.66 1.06 -2.18; O 3.63 -1.20 0.48; Si -3.37 -0.32 -1.85; Si -1.88 -2.97 -1.64"}}, "barrier_to_diffusion_eV": {"r²SCAN+rVV10": 0.86, "rev-vdW-DF2": 0.88, "PBE0-D3(BJ)": 0.83, "r²SCAN": 0.85}, "the_step_across_that_top_in_r²SCAN+rVV10": {"gas's_move_Å": 4.1, "film's_largest_move_Å": 0.7, "smallest_ring_found_that_the_gas_passes_through": "Mg₂Si₃O₅", "top_above_the_minima_on_its_two_sides,_at_the_relaxations'_settings_eV": [0.4, 0.5]}}, "cell 5": {"search": "The potential tried 74 windows and relaxed 43 hops among 38 sites, in 34,451 force calls. The path repeats after 10.9 Å. DFT was run at 1 of its 4 tops, and at 6 of rival paths.", "highest_top": {"energy_above_the_free_gas_eV": {"r²SCAN+rVV10": 0.95, "rev-vdW-DF2": 1.05, "PBE0-D3(BJ)": 0.84, "r²SCAN": 1.04}, "r²SCAN+rVV10": {"it_is": "a converged saddle", "zero-point_energy_above_the_free_gas's_eV": 0.18, "gas's_wavenumbers_per_cm": [600, 660, 830, 1050, 4180], "gas's_bonds_Å": [0.753], "nearest_contacts_Å": "H···O 1.75, H···O 1.98, H···Ca 2.13, H···O 2.32, H···O 2.51, H···Si 2.56", "gas's_Bader_charge": -0.02, "from_its_centre_to_the_untouched_film's_nearest_atom_Å": 1.47, "film's_largest_move_Å": "O 0.72", "film's_strain_energy_eV": 0.51, "film's_bonds_changed": {"broken": {"Mg–O": 1}}, "gas's_atoms_from_its_centre_Å": "H 0.31 -0.17 -0.12; H -0.31 0.17 0.12", "film's_atoms_within_4_Å_of_that_centre": "O -1.99 -0.01 0.59; Ca 1.61 1.51 -0.06; O 1.93 -0.64 -1.16; O -0.31 -2.16 -1.14; O 0.48 1.86 1.81; Si 1.28 -2.07 -1.53; Ca -1.27 -0.17 2.64; Si -3.11 0.36 -0.41; O 0.89 -0.36 3.21; O -1.38 3.08 0.45; O 2.97 0.63 1.61; Si -0.82 2.77 1.97; O -2.94 0.42 -2.06; Ca 3.10 -1.67 0.99; O 2.03 -3.14 -0.51; Si -1.58 -2.94 -1.80; Mg 1.85 1.28 3.23"}}, "barrier_to_diffusion_eV": {"r²SCAN+rVV10": 1.15, "rev-vdW-DF2": 1.22, "PBE0-D3(BJ)": 1.08, "r²SCAN": 1.14}, "the_step_across_that_top_in_r²SCAN+rVV10": {"gas's_move_Å": 5.3, "film's_largest_move_Å": 0.1, "smallest_ring_found_that_the_gas_passes_through": "Ca₂MgSi₄O₇", "top_above_the_minima_on_its_two_sides,_at_the_relaxations'_settings_eV": [0.85, 1.15]}}}, "notes_on_the_results": {"doubts": ["The search in cell 1 stopped at its limit, so a lower path is more likely to have been missed there.", "In cell 4, r²SCAN+rVV10 confirmed no saddle at 1 of the path's tops, and slid well aside and below the proposal there, so the value may be too low."]}, "run_times": ["r²SCAN+rVV10 relaxation and vibrations of the free gas, in VASP (2 atoms): 198 s on 16 vCPUs (AMD EPYC).", "single points in r²SCAN+rVV10, then rev-vdW-DF2, then r²SCAN, then PBE0-D3(BJ), in VASP, 16 runs (2 to 112 atoms): 162 to 2,425 s each on 16 vCPUs (AMD EPYC, Intel Xeon).", "r²SCAN+rVV10 relaxation of the film alone, in VASP, 9 runs (110 atoms): 193 to 596 s each on 16 vCPUs (AMD EPYC, Intel Xeon).", "the search for sites and paths with the learned potential PET-MAD-S 1.6, 5 runs (112 atoms): 2,548 to 10,409 s each on 16 vCPUs (AMD EPYC).", "r²SCAN+rVV10 relaxation of the gas at a site, in VASP, 20 runs (112 atoms): 166 to 483 s each on 16 vCPUs (AMD EPYC, Intel Xeon).", "r²SCAN+rVV10 search for the saddle at a top, in VASP, 39 runs (112 atoms): 364 to 1,870 s each on 16 vCPUs (AMD EPYC, Intel Xeon).", "r²SCAN+rVV10 relaxations from both sides of the highest top, in VASP, 5 runs (112 atoms): 1,135 to 3,412 s each on 16 vCPUs (AMD EPYC, Intel Xeon).", "single points in r²SCAN+rVV10, in VASP, 10 runs (110 atoms): 262 to 418 s each on 16 vCPUs (AMD EPYC, Intel Xeon).", "r²SCAN+rVV10 vibrations of the gas in the held film, in VASP, 10 runs (112 atoms): 577 to 1,019 s each on 16 vCPUs (AMD EPYC, Intel Xeon)."]}